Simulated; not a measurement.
{"formula": "Cu2HgSiTe3Se", "space_group": "Cm", "property": "self-trapping of a carrier as a small polaron", "of": {"carrier": "hole"}, "method": {"name": "r²SCAN+rVV10 supercell at one k-point, searched from several distortions in PBEsol, with the carrier's self-interaction avoided by taking its energy from an orbital of the distorted, neutral cell and its forces from a run with a twentieth of it", "program": "VASP 6.6.1, with our DFT code for the permittivities", "known_error": "In 34 cases in oxides and halides, of which only three were free holes, it agreed with measurement on whether a carrier traps itself."}, "notes": ["A starting distortion around a single atom was calculated for Cu, Te and Se, and for no other element.", "Only a few of the crystal's bonds and sites were distorted, so a trap elsewhere isn't ruled out.", "The values leave out spin–orbit coupling.", "The remaining notes are on the crystal's structure and ground state.", "r²SCAN+rVV10 puts Cu's and Ag's filled d levels too high, so such a compound's gap is typically 0.6 to 1.1 eV too narrow, and can close.", "With spin–orbit coupling a gap in r²SCAN+rVV10 is usually too narrow, so it needn't be nearer the real one than the gap without."], "values": {"trapping_energy_eV": 0.0}, "structure": {"cell": {"a": 8.51, "b": 8.543, "c": 7.121, "beta": 126.05}, "sites": [["Cu", "4b", 0, 0.2365, 0], ["Hg", "2a", 0.5011, 0, 0.4891], ["Si", "2a", 0.0069, 0, 0.4757], ["Te", "2a", 0.6368, 0, 0.2091], ["Te", "4b", 0.1328, 0.2275, 0.7585], ["Se", "2a", 0.0989, 0, 0.2275]], "relaxed_in": "r²SCAN+rVV10", "starting_structure": "a calculated one from the Open Quantum Materials Database"}, "ground_state": {"method": "r²SCAN+rVV10", "program": "our DFT code", "energy_above_hull_meV_per_atom": 23, "magnetic_order": "none"}, "notes_on_the_results": {"notes": ["The supercell has 48 atoms, and its images lie 11.1 Å apart. In that cell, at one mean-value k-point, away from Γ, VASP relaxed eight starting distortions with PBEsol, in which none bound the hole, and then the likeliest of them with r²SCAN+rVV10. In r²SCAN+rVV10, at that k-point, the undistorted cell's highest filled orbital is 49% on Cu, 36% on Te and 10% on Se, counting only what lies within spheres about the atoms.", "No self-trapped hole was found. From the likeliest starting structure it spread too far to count as localised in both functionals, even when the forces that it exerts on the atoms were artificially increased. So the trapping energy is given as 0. A large polaron, wider than the cell, isn't ruled out."]}, "run_times": {"this_property": ["Our DFT code, r²SCAN single point, 2 runs (8 atoms): 12 s (48 k-points) and 28 s (200 k-points) on 4 vCPUs (AMD EPYC).", "Our DFT code, r²SCAN single point with band energies (8 atoms, 5×5×5 k-mesh, bands at 172 k-points): 15 s on 16 vCPUs (AMD EPYC).", "Our DFT code, r²SCAN single point with band energies, 2 runs (8 atoms, 5×5×5 k-mesh): 20 s (bands at 10 k-points) and 20 s (bands at 5 k-points) on 4 vCPUs (AMD EPYC).", "Our DFT code, r²SCAN DFPT permittivity and Born charges with their ground state (8 atoms, 45 k-points): 13 min on 4 vCPUs (Intel Xeon 6975P-C).", "Our DFT code, r²SCAN DFPT Γ-point phonons with their ground state (8 atoms, 45 k-points): 39 min on 4 vCPUs (AMD EPYC 9R45)."]}}